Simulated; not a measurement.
{"formula": "TaV14Mo", "space_group": "Cmmm", "property": "magnetic ground state among collinear orders", "method": {"name": "r²SCAN", "program": "dft", "known_error": "On metals of V to Ni other than oxides and halides in our tests, it told rightly whether a magnet has a net moment or is an antiferromagnet in 82 of 96, made strong magnets' net moments 14% too large on average, and gave moments to 13 of 22 that have no magnetic order. Its competing phases and elements may have used any of our builds. Put on one zero, their energies agreed within 0.13 meV per atom in nine of ten, but about one magnetic run in fifty ended in another state."}, "notes": ["The moments are spins alone, and a site's is that within a sphere whose radius is about 0.4 of its atom's shortest bond.", "A label such as V2 counts that element's sites, in the structure's order.", "The values with spin–orbit coupling rest on a further run, with no atom moved and the spins started along c. All the others leave it out.", "Plain r²SCAN's moments in the antiferromagnetic metals that we tested were about right where the measured ones are large, but 1 to 2 μB too high where those are about 2 μB or less. Plain r²SCAN also gives moments, small or large, to many metals that have no magnetic order."], "caution": "Some of these results are doubtful; see the notes after them.", "values": {"magnetic_order": "antiferromagnetic", "kind_of_order_is_decided_in_this_method": true, "net_moment_μB_per_formula_unit": 0.0, "site_moments_μB": {"Ta": [0.09, -0.09], "V2": [1.04, -1.04], "V3": [0.66, -0.66, 0.0], "V4": [0.91, -0.91, 0.0], "V5": [0.79, -0.79], "V6": [0.6, -0.6]}, "with_spin_orbit": {"sizes_of_spin_moments_μB": {"V": {"from": 0.0, "to": 1.06}}}, "without_it_on_the_same_k_points": {"sizes_of_spin_moments_μB": {"V": {"from": 0.0, "to": 1.07}}}, "list_of_orders": [{"order": "the ground state's order (spins opposed in all of the V4–V5 pairs at 2.56 Å and all of the V2–V6 pairs at 2.57 Å)", "energy_meV_per_magnetic_atom": -9.5}, {"order": "spins opposed in all of the V2–V6 pairs at 2.57 Å (0.2 to 0.6 μB on only 69% of the V)", "energy_meV_per_magnetic_atom": -0.2}, {"order": "spins opposed in all of the V2–V6 pairs at 2.57 Å (0.3 μB on only 69% of the V)", "energy_meV_per_magnetic_atom": 0}]}, "structure": {"cell": {"a": 6.081, "b": 8.625, "c": 8.477}, "sites": [["Ta", "2a", 0, 0, 0], ["V", "2c", 0.5, 0, 0.5], ["V", "2d", 0, 0, 0.5], ["V", "4e", 0.25, 0.25, 0], ["V", "4f", 0.25, 0.25, 0.5], ["V", "8n", 0, 0.2467, 0.2567], ["V", "8o", 0.2559, 0, 0.258], ["Mo", "2b", 0.5, 0, 0]], "relaxed_in": "r²SCAN", "starting_structure": "a calculated one from the Alexandria database"}, "ground_state": {"method": "r²SCAN", "program": "dft", "energy_above_hull_meV_per_atom": 51}, "notes_on_the_results": {"notes": ["By their coarse meshes of k-points, the list's energies can be several meV off.", "Spins are opposed in all of the V4–V5 pairs at 2.56 Å and in all of the V2–V6 pairs at 2.57 Å. The spins form alternating (110) layers, 1.2 to 2.5 Å apart.", "This is the lowest state found from 26 collinear starts. The list's distances and energies, per magnetic atom, are from rougher runs with fewer k-points, on one structure close to the final one. With the two compared states relaxed and with the full k-points, this state lies 7.0 meV per magnetic atom below the state without moments. The atoms that count as magnetic here are 79% of the V.", "In its magnetic order, a distortion strains the crystal by up to 0.6%, which is averaged out in the structure that is given."]}}